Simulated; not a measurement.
{"formula": "Tl3AsS3", "space_group": "R3m", "property": "Pockels effect", "method": {"name": "r²SCAN perturbation theory for χ⁽²⁾, the Raman tensors and the Born charges, and r²SCAN+rVV10 finite displacements for the vibrations at Γ, in a clamped cell at 0 K and at low optical frequency", "program": "The DFT code, with our own scripts for combining those by Veithen, Gonze and Ghosez's formula", "known_error": "In our tests on three crystals whose gaps in r²SCAN are under 1.5 eV, CdSe's r was 0.9 times the measured one, GaAs's 1.4 times, and CuCl's had the wrong sign."}, "notes": ["r is in Voigt's notation, with x along a and z along c. Symmetry gives the entries that aren't listed, and all change sign in the inverted crystal.", "Each largest value is over all polarisations of the light and directions of the field. The field's sense, which isn't given, is the one that makes r positive, and its parts' signs follow that.", "A field E changes the refractive index n by −n³rE/2.", "The tests that give the known error had no compound of Tl.", "The values leave out spin–orbit coupling.", "The remaining notes are on the crystal's structure and ground state.", "Without spin–orbit coupling, a narrow gap in r²SCAN+rVV10 of a compound of Sb, Te, Hg or Tl can be too wide as well as too narrow."], "values": {"largest_r_pm_per_V": 4.61, "largest_n3r_pm_per_V": 120, "largest_n3r_over_the_permittivity_along_the_field_pm_per_V": 5.31, "of_the_largest_r": {"light_polarised": "at θ = 47° from z and φ = 30° from x", "field": "at θ = 64° from z and φ = 30° from x", "electrons_part_pm_per_V": 1.19, "ions_part_pm_per_V": 3.42, "clamped_permittivity_along_the_field": 23.1, "vibrations_that_give_most": [{"frequency_cm-1": 74, "part_pm_per_V": 2.13, "kinetic_energy": "40% on As, 31% on S and 30% on Tl"}, {"frequency_cm-1": 92, "part_pm_per_V": 1.37, "kinetic_energy": "36% on As, 35% on Tl and 29% on S"}, {"frequency_cm-1": 52, "part_pm_per_V": -0.61, "kinetic_energy": "86% on Tl"}]}, "of_the_largest_n3r_over_the_permittivity": {"light_polarised": "at θ = 52° from z and φ = 30° from x", "field": "at θ = 52° from z and φ = 30° from x", "refractive_index": 2.976, "r_pm_per_V": 4.47, "electrons_part_pm_per_V": 1.16, "ions_part_pm_per_V": 3.31, "clamped_permittivity_along_the_field": 22.2, "vibrations_that_give_most": [{"frequency_cm-1": 74, "part_pm_per_V": 1.87, "kinetic_energy": "40% on As, 31% on S and 30% on Tl"}, {"frequency_cm-1": 92, "part_pm_per_V": 1.85, "kinetic_energy": "36% on As, 35% on Tl and 29% on S"}]}, "r_pm_per_V": {"r51": 3.93, "r13": 2.13, "r33": 1.81, "r22": -0.44}, "electrons_parts_pm_per_V": {"r51": 1.4, "r13": 1.22, "r33": -0.58, "r22": 0.5}, "ions_parts_pm_per_V": {"r51": 2.53, "r13": 0.91, "r33": 2.39, "r22": -0.95}, "refractive_indices_for_light_polarised": {"across c": 3.06, "along c": 2.853}}, "structure": {"cell": {"a": 9.561, "c": 7.005}, "sites": [["Tl", "9b", 0.1289, 0.8711, 0], ["As", "3a", 0, 0, 0.575], ["S", "9b", 0.1227, 0.8773, 0.4344]], "relaxed_in": "r²SCAN+rVV10", "starting_structure": "a measured one from the Crystallography Open Database"}, "ground_state": {"method": "r²SCAN+rVV10", "program": "dft", "energy_above_hull_meV_per_atom": 0, "magnetic_order": "none"}, "notes_on_the_results": {"notes": ["The electrons' response keeps r²SCAN's own gap, which is about 1.2 eV on its k-mesh, though a mesh can miss the band edges. The cell is clamped, as above its acoustic resonances, so the part that a piezoelectric strain adds is left out.", "The product n³r is largest for about the same light and field as r."]}, "run_times": {"this_property": ["r²SCAN DFPT Raman tensors and χ⁽²⁾ with their ground state (7 atoms, 4×4×4 k-mesh, 7×7×7 k-mesh for the density and further k-points of its own for the field's response): 2.5 min on 16 vCPUs (AMD EPYC).", "r²SCAN+rVV10 finite-difference Γ-point phonons with their ground state (7 atoms, 180 k-points): 48 s on 16 vCPUs (AMD EPYC).", "r²SCAN DFPT permittivity and Born charges with their ground state (7 atoms, 180 k-points, further k-points of its own for the field's response): 19 s on 16 vCPUs (AMD EPYC).", "Together these used 59 vCPU-minutes."]}}